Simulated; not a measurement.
{"material": "amorphous SiO₂/largely crystalline HfO₂ with an oxide layer of 50% Mg and 50% Sr", "family": "dipole layers between amorphous silica and largely crystalline hafnia", "design": {"dopant": "Mg", "codopant": "Sr", "share": 50}, "added_cations_1e14_per_cm2": {"Mg": 3.63, "Sr": 3.63}, "method": "Learned potentials made this structure. NEP89 quenched the two films, and PET-MAD relaxed them, and then, with every mass set to 25 u, melted the middle of the stack at 5000 K, held it at 3200 K for 4.5 ps, cooled it to 1400 K in 9 ps and then to 100 K, and relaxed it. r²SCAN at 500 eV (PAW, Γ point, dipole correction) then relaxed it for up to 12 steps, towards 0.12 eV/Å. Atoms tagged 0 stayed where the potentials put them, and those tagged 2 moved as one body. The undoped stacks' and crystalline oxides' values were calculated beforehand in the DFT code, with the same PAW files. A threshold shift is the vacuum step of a blank, which is the same stack with a layer of HfO₂, less this stack's.", "check_against_measurements": "This method missed its check: for six elements, differences between mean shifts were 0.32 V off, where 0.25 was allowed and predicting no change gives 0.44. That supports a large change's direction, and not its size. The other quantities are unchecked. Measured with Sr alone, in other stacks: the most negative of five caps of unknown dose (Kirsch et al., Applied Physics Letters, 2008), whose shifts were 0.25 to 0.6 V in size (Sivasubramani et al., VLSI Symposium 2007).", "limits": "There is no silicon channel, gate metal or fixed charge, and the layer was put at the interface by hand. The potentials have no explicit long-range electrostatics. PET-MAD's energies favour large dipoles more than r²SCAN's do, so it probably exaggerates differences between layers. The slab's free faces can set its gap. The melt's height is fixed by an assumed volume for each oxide, which the added thickness mostly repeats.", "note": "This is one small glass. Its step scatters from glass to glass by 0.6 to 1.2 V, depending on the layer, so only the mean of many is a prediction. A state's shares are as the DFT code divides it among the atoms, and another division would give other shares.", "zero_of_the_shifts": "The blank only adds HfO₂ to HfO₂, which should shift nothing, yet its vacuum step lies 0.26 ± 0.05 V from that of the stack with no layer, for an unknown cause. So the zero of these shifts is unsure by about that much, and those from the blank were mostly more negative than the measured ones.", "threshold_shift_of_all_cells_V": {"mean": -0.717, "standard_error": 0.08, "cells": 128, "mean_from_the_stack_with_no_layer": -0.452}, "r2SCAN": {"vacuum_step_hafnia_less_silica_eV": -2.256, "slab_gap_eV": 2.957, "highest_filled_state_shares": {"O": 0.94, "Si": 0.04, "Hf": 0.0, "Mg": 0.01, "Sr": 0.0}, "lowest_empty_state_shares": {"O": 0.46, "Si": 0.0, "Hf": 0.5, "Mg": 0.0, "Sr": 0.04}, "threshold_shift_V": 1.111, "largest_force_left_eV_per_angstrom": 0.058, "dopants": {"Mg": {"effective_coordination_number": 4.36, "oxygen_bond_angstrom": 2.01, "share_of_its_oxygens_on_Si": 0.82, "share_of_its_oxygens_on_Hf": 0.29}, "Sr": {"effective_coordination_number": 6.06, "oxygen_bond_angstrom": 2.589, "share_of_its_oxygens_on_Si": 0.52, "share_of_its_oxygens_on_Hf": 0.61}}, "Si_O_Si_bridges": 39, "oxygens_on_one_Si": 18, "O_O_bonds": 0}, "structure_from_the_learned_potentials": {"cell_angstrom": [10.5, 10.5, 28.0], "elements": "O O O O O O O O O Si O O Si Si O Si Si Si O O O O O O O Si O O O O O Si O O O O O O O O O O Si Si Si O Si O O O Si O O O Si Si O O Si Si Si O Si O Si Si O O Si O Si Si O Hf O O Hf Hf Hf O O Hf Hf O O O O Hf O O O O Hf Hf Hf Hf Hf O O O O Hf Hf O O O Hf O Hf O O O Hf Hf O O Hf O O Hf O Hf O O O Hf Hf O O O O O O Hf O O O O O O O O O O O Mg Sr Sr Mg O O O O Mg O Sr O Sr O Mg", "tags": "0110111011010100010100100010011100100001110011011111110100010000010011112111221212211112112211111122211222221222112122222212122111112212221211111111111111111111", "positions_angstrom": [[2.528, 2.356, 7.57], [2.404, 8.054, 10.853], [8.834, 10.056, 10.669], [9.384, 2.866, 5.297], [1.221, 3.815, 16.112], [1.024, 4.455, 11.012], [5.192, 9.778, 13.021], [5.701, 1.542, 7.955], [3.7, 3.338, 15.748], [1.705, 8.468, 9.472], [9.777, 0.232, 5.567], [0.09, 8.313, 9.852], [1.121, 2.605, 8.344], [8.755, 10.221, 12.291], [4.651, 5.591, 5.027], [5.046, 5.304, 8.182], [5.757, 1.38, 6.342], [9.152, 8.995, 9.468], [10.267, 6.33, 7.383], [5.978, 2.203, 10.784], [6.161, 8.542, 7.685], [0.676, 4.146, 8.187], [9.488, 5.619, 12.209], [8.3, 8.687, 6.015], [2.06, 7.514, 8.168], [2.782, 2.344, 5.951], [3.483, 5.536, 11.366], [6.246, 7.569, 5.242], [6.214, 5.723, 7.15], [7.894, 7.941, 9.433], [2.077, 10.016, 9.103], [9.901, 4.532, 11.091], [2.756, 3.814, 5.263], [6.211, 10.37, 5.868], [3.794, 1.535, 9.746], [10.495, 1.789, 7.502], [9.468, 9.701, 8.021], [2.093, 6.323, 5.858], [4.251, 1.66, 5.729], [5.442, 8.866, 10.266], [1.264, 1.959, 9.799], [9.624, 5.809, 14.79], [6.706, 8.83, 6.188], [8.045, 3.649, 5.884], [2.221, 4.855, 12.012], [9.705, 2.492, 14.209], [3.29, 5.213, 5.846], [7.743, 9.074, 12.897], [10.192, 10.372, 12.974], [5.285, 6.564, 9.255], [4.642, 2.035, 15.34], [5.244, 3.922, 9.058], [9.376, 3.081, 11.591], [2.234, 0.325, 11.616], [1.117, 7.121, 6.897], [8.627, 2.63, 12.974], [1.428, 1.684, 5.302], [7.371, 4.934, 5.055], [9.78, 4.975, 8.149], [2.403, 0.79, 10.1], [6.162, 5.963, 5.544], [6.855, 2.518, 5.907], [9.676, 9.382, 6.451], [8.59, 4.231, 7.324], [10.389, 1.69, 5.871], [6.24, 8.036, 9.204], [3.717, 4.89, 7.376], [0.492, 8.458, 6.205], [10.343, 6.322, 13.389], [9.289, 5.043, 9.688], [5.205, 2.272, 9.369], [6.233, 8.466, 13.086], [3.606, 9.06, 22.973], [2.747, 5.03, 14.831], [8.684, 0.883, 16.811], [3.747, 8.21, 16.325], [1.857, 2.66, 22.542], [1.858, 7.909, 22.54], [9.985, 2.263, 16.24], [7.109, 6.62, 22.909], [10.462, 2.198, 18.258], [3.606, 5.245, 21.442], [5.357, 7.908, 22.541], [0.931, 0.891, 16.163], [5.826, 7.143, 12.308], [6.15, 7.734, 17.767], [7.246, 5.464, 19.302], [0.111, 10.495, 21.442], [1.519, 6.493, 15.72], [10.456, 7.868, 13.253], [0.105, 3.81, 22.966], [5.356, 9.375, 21.153], [2.195, 7.326, 17.545], [5.03, 8.453, 19.186], [5.11, 1.599, 18.656], [1.408, 0.602, 18.127], [3.945, 9.418, 14.691], [3.609, 0.771, 15.198], [0.108, 6.621, 22.909], [3.608, 1.37, 22.915], [1.858, 4.124, 21.151], [5.249, 6.782, 16.049], [10.496, 5.442, 16.714], [8.86, 9.379, 21.149], [1.859, 1.398, 20.961], [8.86, 6.65, 20.955], [8.857, 2.658, 22.535], [0.108, 9.062, 22.966], [8.694, 1.102, 18.793], [7.104, 3.808, 22.962], [5.354, 1.396, 20.955], [7.108, 1.369, 22.906], [6.804, 4.233, 17.958], [2.866, 3.898, 17.631], [5.357, 6.647, 20.957], [7.109, 2.431, 18.809], [5.356, 2.659, 22.536], [8.857, 4.127, 21.147], [8.863, 1.399, 20.953], [0.107, 5.244, 21.44], [1.86, 6.646, 20.957], [7.108, 10.492, 21.44], [10.336, 10.373, 19.293], [3.607, 3.811, 22.968], [2.215, 9.245, 13.976], [7.106, 5.244, 21.44], [3.607, 10.493, 21.446], [1.471, 5.278, 18.248], [4.828, 3.706, 18.441], [10.264, 7.211, 17.527], [4.396, 5.891, 14.378], [4.128, 10.29, 19.142], [1.86, 9.373, 21.149], [8.859, 7.911, 22.537], [3.482, 7.391, 19.062], [3.607, 6.619, 22.912], [0.108, 1.369, 22.912], [5.355, 4.125, 21.146], [6.564, 5.241, 16.204], [7.108, 9.06, 22.966], [5.502, 1.658, 16.692], [1.62, 9.224, 17.537], [2.991, 1.952, 18.278], [7.126, 10.276, 19.303], [5.324, 2.237, 13.915], [5.848, 1.082, 12.367], [8.488, 7.922, 18.907], [1.614, 1.476, 13.578], [4.275, 7.369, 10.987], [1.416, 5.728, 13.236], [8.863, 4.076, 16.79], [2.732, 3.727, 13.102], [3.644, 5.652, 16.872], [8.006, 4.702, 14.999], [5.92, 8.187, 14.724], [0.148, 9.065, 15.336], [7.925, 1.149, 12.65], [5.494, 4.482, 12.305], [7.571, 3.746, 13.416], [1.27, 9.076, 12.251]]}, "structure_after_r2SCAN": {"cell_angstrom": [10.5, 10.5, 28.0], "elements": "O O O O O O O O O Si O O Si Si O Si Si Si O O O O O O O Si O O O O O Si O O O O O O O O O O Si Si Si O Si O O O Si O O O Si Si O O Si Si Si O Si O Si Si O O Si O Si Si O Hf O O Hf Hf Hf O O Hf Hf O O O O Hf O O O O Hf Hf Hf Hf Hf O O O O Hf Hf O O O Hf O Hf O O O Hf Hf O O Hf O O Hf O Hf O O O Hf Hf O O O O O O Hf O O O O O O O O O O O Mg Sr Sr Mg O O O O Mg O Sr O Sr O Mg", "tags": "0110111011010100010100100010011100100001110011011111110100010000010011112111221212211112112211111122211222221222112122222212122111112212221211111111111111111111", "positions_angstrom": [[2.528, 2.356, 7.57], [2.454, 8.052, 10.826], [8.927, 10.098, 10.638], [9.384, 2.866, 5.297], [1.425, 3.825, 15.999], [1.119, 4.511, 10.911], [5.335, 9.753, 12.942], [5.701, 1.542, 7.955], [3.888, 3.327, 15.627], [1.734, 8.476, 9.458], [9.777, 0.232, 5.567], [0.128, 8.315, 9.841], [1.121, 2.605, 8.344], [8.892, 10.242, 12.257], [4.651, 5.591, 5.027], [5.046, 5.304, 8.182], [5.757, 1.38, 6.342], [9.19, 8.998, 9.462], [10.267, 6.33, 7.383], [6.087, 2.202, 10.72], [6.161, 8.542, 7.685], [0.676, 4.146, 8.187], [9.615, 5.644, 12.171], [8.3, 8.687, 6.015], [2.06, 7.514, 8.168], [2.782, 2.344, 5.951], [3.595, 5.549, 11.279], [6.246, 7.569, 5.242], [6.214, 5.723, 7.15], [7.926, 7.955, 9.444], [2.125, 10.021, 9.078], [10.001, 4.561, 11.04], [2.756, 3.814, 5.263], [6.211, 10.37, 5.868], [3.832, 1.581, 9.768], [10.495, 1.789, 7.502], [9.468, 9.701, 8.021], [2.093, 6.323, 5.858], [4.251, 1.66, 5.729], [5.474, 8.899, 10.243], [1.289, 1.95, 9.796], [9.811, 5.825, 14.73], [6.706, 8.83, 6.188], [8.045, 3.649, 5.884], [2.328, 4.87, 11.908], [9.865, 2.536, 14.115], [3.29, 5.213, 5.846], [7.893, 9.077, 12.837], [10.323, 10.395, 12.948], [5.325, 6.568, 9.25], [4.838, 2.035, 15.221], [5.262, 3.935, 9.067], [9.502, 3.094, 11.516], [2.319, 0.312, 11.579], [1.117, 7.121, 6.897], [8.762, 2.641, 12.897], [1.428, 1.684, 5.302], [7.371, 4.934, 5.055], [9.78, 4.975, 8.149], [2.449, 0.799, 10.069], [6.162, 5.963, 5.544], [6.855, 2.518, 5.907], [9.676, 9.382, 6.451], [8.59, 4.231, 7.324], [10.389, 1.69, 5.871], [6.276, 8.045, 9.2], [3.717, 4.89, 7.376], [0.492, 8.458, 6.205], [10.499, 6.347, 13.325], [9.294, 5.07, 9.685], [5.244, 2.282, 9.351], [6.39, 8.451, 12.992], [3.884, 9.034, 22.809], [2.915, 5.012, 14.706], [8.943, 0.848, 16.662], [3.973, 8.19, 16.239], [2.134, 2.633, 22.379], [2.135, 7.882, 22.376], [10.206, 2.28, 16.123], [7.386, 6.593, 22.745], [10.682, 2.197, 18.14], [3.884, 5.218, 21.278], [5.635, 7.881, 22.377], [1.167, 0.923, 16.039], [5.977, 7.135, 12.208], [6.395, 7.706, 17.614], [7.517, 5.44, 19.149], [0.388, 10.468, 21.278], [1.726, 6.488, 15.624], [10.595, 7.894, 13.211], [0.382, 3.784, 22.802], [5.633, 9.348, 20.989], [2.411, 7.327, 17.436], [5.284, 8.454, 19.012], [5.343, 1.62, 18.505], [1.662, 0.611, 17.984], [4.122, 9.406, 14.61], [3.83, 0.747, 15.156], [0.385, 6.594, 22.745], [3.886, 1.344, 22.751], [2.135, 4.097, 20.987], [5.446, 6.748, 15.916], [10.714, 5.448, 16.621], [9.137, 9.352, 20.985], [2.137, 1.371, 20.797], [9.138, 6.623, 20.791], [9.134, 2.631, 22.372], [0.386, 9.035, 22.803], [8.941, 1.07, 18.638], [7.382, 3.782, 22.798], [5.631, 1.369, 20.791], [7.386, 1.342, 22.742], [7.056, 4.209, 17.817], [3.092, 3.905, 17.515], [5.634, 6.62, 20.793], [7.358, 2.401, 18.663], [5.633, 2.632, 22.372], [9.134, 4.1, 20.984], [9.14, 1.372, 20.789], [0.384, 5.217, 21.277], [2.137, 6.619, 20.794], [7.385, 10.466, 21.276], [10.604, 10.357, 19.141], [3.885, 3.785, 22.804], [2.38, 9.251, 13.935], [7.384, 5.217, 21.277], [3.885, 10.467, 21.282], [1.678, 5.265, 18.155], [5.064, 3.712, 18.321], [10.519, 7.227, 17.427], [4.559, 5.886, 14.263], [4.385, 10.298, 18.995], [2.138, 9.346, 20.985], [9.136, 7.884, 22.373], [3.738, 7.4, 18.927], [3.884, 6.592, 22.749], [0.385, 1.343, 22.748], [5.632, 4.099, 20.982], [6.762, 5.219, 16.086], [7.385, 9.033, 22.802], [5.759, 1.711, 16.549], [1.875, 9.241, 17.406], [3.233, 1.962, 18.152], [7.407, 10.219, 19.153], [5.454, 2.229, 13.77], [5.977, 1.055, 12.267], [8.712, 7.903, 18.755], [1.808, 1.486, 13.522], [4.334, 7.398, 10.953], [1.557, 5.748, 13.145], [9.068, 4.062, 16.682], [2.835, 3.727, 12.982], [3.846, 5.643, 16.761], [8.208, 4.702, 14.889], [6.113, 8.164, 14.626], [0.285, 9.103, 15.279], [8.057, 1.164, 12.604], [5.658, 4.48, 12.11], [7.702, 3.753, 13.33], [1.392, 9.094, 12.225]]}, "run_times": ["melt and quench of 2 cells with the learned potential PET-MAD, 64 runs (160 atoms): 1,977 to 6,755 s each on 4 vCPUs (AMD EPYC, Intel Xeon).", "r²SCAN relaxation, 128 runs (160 atoms): 87 to 1,146 s each on 16 vCPUs (AMD EPYC, Intel Xeon).", "HSE06 single point, 4 runs (160 atoms): 406 to 487 s each on 16 vCPUs (AMD EPYC)."]}